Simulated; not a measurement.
{"step": "Ta(CH3O)(NH)* → Ta(CH3O)* + NH*", "face": "ε-TaN(10-11)", "about": "Part of a network of reactions for the thermal atomic layer deposition of TaN on itself. The slab was cut from the crystal at rev-vdW-DF2's lattice (a = 5.210, c = 2.913 Å), and is 9.2 Å thick, with its lowest 58% of atoms held and N outermost. In rev-vdW-DF2 it had the lowest surface energy of 12 endings with the film's own formula, of 4 low-index faces that aren't polar, each in its smallest cell. In rev-vdW-DF2's tests of this slab with Cl, CO and an adatom, a finer k-mesh than the energies' moved an energy of adsorption by up to 0.02 eV (0.7%), a wider cell (where the site was the same) by 0.006 eV (0.3%), and more held layers by 0.03 eV (1.1%), where the percentages are of those energies' mean size. Vibrations are taken on a rigid slab, so by the reduced mass the stretch of a bond to one of its N, other than H's, can be a quarter or more too low. The film is taken to be this form of the crystal, though it may grow in another, or be amorphous.", "method": "Plane-wave PAW DFT in our DFT code. rev-vdW-DF2 made the structures and vibrations, from starts that learned potentials proposed, and r²SCAN+rVV10, optB88-vdW and RPBE are single points on those structures. optB88-vdW is close kin to rev-vdW-DF2, so their agreement shows little, and RPBE has no dispersion, so it binds large fragments too weakly. A star marks what is adsorbed. Each fragment is alone in its cell on a clean face, where a film that grows is crowded and rough. Energies are electronic, with no zero-point energy unless they say so. The slab is Ta48N48, with its lowest 56 atoms held, in a cell of 1.12 nm² by 27.5 Å, with a dipole correction. Its k-mesh is 2×2 shifted for structures and 3×3 shifted for energies, which are extrapolated from a Gaussian smearing of 0.2 eV. Each energy had a search for lower electronic states. rev-vdW-DF2's also tested for a magnet, and the other methods have spin only where it found one. Wavenumbers are with the slab held still, so by the reduced mass the stretch of a bond to one of its atoms is too low, by up to about half where that atom is much the lighter. Reactants and products are each at their lowest found, and apart, from runs that aren't among those timed here. Atoms count as bonded within 1.22 times the sum of their covalent radii plus 0.1 Å, and hollows of different stacking aren't told apart.", "search": "The learned potential PET-MAD began 18 scans and 40 guesses with the bonds half made, and refined the lowest, which it also tried at 24 other places. Another learned potential climbed from 32 copies of the lowest tops. DFT tried 3 of the lowest paths, and a lower one may exist. Moves between sites and conformers are taken to be faster than the step. One calculator jumped between all these structures, which is the likely cause of any warning on its trajectory's energy.", "known_errors": ["Against 15 barriers of small molecules on Ru, Rh, Ir and NiAl, derived from measurements (three are those of functionals that match molecular beams, one of them RPBE), the mean absolute error was 0.41 eV (46% of the mean size) in rev-vdW-DF2, 0.50 (55%) in r²SCAN+rVV10, 0.35 (39%) in optB88-vdW and 0.16 (18%) in RPBE. On average rev-vdW-DF2 put the 7 from the gas 0.56 eV (77%) too low, the 5 splittings on the surface 0.29 eV (31%) too low and the 3 recombinations 0.28 eV (22%) too high. In rev-vdW-DF2, 29 differences between them of over 0.2 eV (0.87 on average) were 58% off, and 86% had the right sign. So rev-vdW-DF2 missed our pass mark (0.2 eV and 25%, with differences under 50% off and 85% right in sign). RPBE met it. Trends between faces are barely tested. No measured case had a halogen, a precursor or a large ligand, or was on Mo or a silicide.", "In all 26 whole reactions that were checked against tabulated enthalpies (of metal halides, carbonyls and RuO₄), all four methods put the way from the gaseous precursor to the film too far uphill, by a mean 1.6 to 1.9 eV a molecule (47% to 57% of the mean size). Their spread doesn't show this error, and how it's shared among the steps is unknown.", "A random 162 steps were searched again on PET-MAD alone, about three times as hard and from another seed. In rev-vdW-DF2 its top was over 0.1 eV lower (about 14% of a typical barrier) in 24, and that much higher in 11. Only 10 of the lower ones were converged saddles that lead to the products, and those were at most 0.5 eV lower.", "As a test of the program alone, VASP made r²SCAN+rVV10 single points on the same structures for 1099 steps of smaller fragments without spin. Its barriers differed from our DFT code's by a mean 0.004 eV (0.6% of their mean size), and by at most 0.03."], "outcome": "The top is a saddle that was converged on DFT's forces, with a negative curvature along its mode. DFT relaxations from its two sides gave the structures before and after it. Those could stop at 0.05 eV/Å, so either may be a shelf and no true minimum.", "top_above_the_reactants_eV": {"rev-vdW-DF2": 0.74, "r²SCAN+rVV10": 0.84, "optB88-vdW": 0.74, "RPBE": 0.87, "range": "0.13 eV, 16% of their mean size (0.10 eV without RPBE)"}, "reaction_energy_eV": {"rev-vdW-DF2": 0.22, "r²SCAN+rVV10": 0.28, "optB88-vdW": 0.23, "RPBE": 0.28, "range": "0.06 eV, 24% of their mean size (0.06 eV without RPBE)", "signs": "agree"}, "rates": {"about": "By transition-state theory, at kT/h over the highest in free energy of the top and the two sides, with no tunnelling, diffusion or count of equivalent paths. Where two fragments meet, a constant is per site, and is to be multiplied by both coverages. The adsorbate's atoms vibrate harmonically on a rigid slab, with imaginary modes and those under 50 cm⁻¹ raised to that, which understates the entropy of what is loosely bound.", "°C": [200, 300, 400], "forward": {"rev-vdW-DF2_zero_point_change_to_the_top_eV": -0.02, "rev-vdW-DF2_prefactor_over_the_top_at_300_°C_per_s": "2.6e+12", "log10_rate_constant_per_s": {"rev-vdW-DF2": [4.8, 6.1, 7.1], "r²SCAN+rVV10": [3.6, 5.2, 6.3], "optB88-vdW": [4.7, 6.1, 7.0], "RPBE": [3.4, 5.0, 6.1], "range": [1.4, 1.1, 1.0], "range_without_RPBE": [1.2, 0.9, 0.8]}}, "backward": {"rev-vdW-DF2_zero_point_change_to_the_top_eV": -0.01, "rev-vdW-DF2_prefactor_over_the_top_at_300_°C_per_s": "1.7e+12", "log10_rate_constant_per_s": {"rev-vdW-DF2": [6.8, 7.8, 8.4], "r²SCAN+rVV10": [6.4, 7.4, 8.1], "optB88-vdW": [6.9, 7.8, 8.5], "RPBE": [6.1, 7.2, 7.9], "range": [0.8, 0.6, 0.6], "range_without_RPBE": [0.5, 0.4, 0.4]}}}, "in_rev-vdW-DF2": {"apart": {"Ta(CH3O)(NH)*": "Ta to 1 N and 4 Ta; N to 2 Ta", "Ta(CH3O)*": "Ta to 2 N and 4 Ta", "NH*": "N to 3 Ta"}, "along_the_path": {"before": {"eV_against_the_top_on_the_structures_mesh": -0.52, "parting_Ta1–N7_Å": 2.18, "bonded": "Ta to 2 N and 4 Ta; N to 2 Ta"}, "top": {"eV_against_the_top_on_the_structures_mesh": 0.0, "parting_Ta1–N7_Å": 3.29, "bonded": "Ta to 2 N and 4 Ta; N to 3 Ta"}, "after": {"eV_against_the_top_on_the_structures_mesh": -0.06, "parting_Ta1–N7_Å": 3.82, "bonded": "Ta to 2 N and 4 Ta; N to 2 Ta"}}, "at_the_top": {"bonds_to_the_slab_Å": {"Ta1–N(s)": [2.02, 2.06], "Ta1–Ta(s)": [2.83, 2.97, 2.98, 3.57], "N7–Ta(s)": [2.04, 2.21, 2.67]}, "own_bonds_Å": {"C2–H3": 1.1, "C2–H4": 1.1, "C2–H5": 1.1, "Ta1–O6": 1.88, "C2–O6": 1.41, "N7–H8": 1.03}, "bader_charge_e": -0.22, "bader_charges_e": {"Ta1": 1.42, "C2": 0.54, "H3": 0.02, "H4": 0.02, "H5": 0.02, "O6": -1.17, "N7": -1.4, "H8": 0.34}, "work_function_eV": {"clean": 4.28, "with_it": 3.69}, "d_band_centre_of_the_bonded_atoms_when_clean_eV": 0.92, "largest_move_of_a_slab_atom_Å": 0.17, "wavenumbers_cm-1": "19 34 42 94 116 132 158 186 201 372 496 565 672 752 1137 1139 1149 1427 1439 1443 2920 2987 2994 3337", "structure_Å": "Ta1 0.00 0.00 1.02; C2 0.85 0.32 4.15; H3 0.18 1.06 4.61; H4 1.86 0.75 4.07; H5 0.88 -0.57 4.79; O6 0.36 -0.03 2.87; N7 -3.01 1.21 0.47; H8 -2.79 1.03 1.46; Ta(s) -1.90 0.36 -1.24; Ta(s) 0.19 -2.29 -0.86; Ta(s) 0.12 3.03 -0.88; N(s) 0.16 0.97 -0.79; Ta(s) 2.37 0.31 -0.50; N(s) -1.36 -1.24 0.17; Ta(s) -5.19 0.35 -0.81; Ta(s) -3.13 3.00 -0.52"}}, "doubts": ["Some of these results are doubtful; see the notes after them."], "notes_on_the_results": {"doubts": ["On a rigid slab the saddle has no imaginary mode, so its lowest one is left out of the rates."]}, "run_times": ["a search for a fragment's poses with the learned potential PET-MAD (104 atoms): 665 s on 16 vCPUs (Intel Xeon).", "a search for a step's saddles with the learned potential PET-MAD (104 atoms): 600 s on 16 vCPUs (AMD EPYC).", "rev-vdW-DF2 search for a saddle and its ends in our DFT code, with the learned potential PET-MAD choosing the steps, 2 runs (104 atoms): 1,334 to 5,467 s each on 16 vCPUs (AMD EPYC).", "rev-vdW-DF2 relaxation of a slab in our DFT code (96 atoms): 72 s on 16 vCPUs (AMD EPYC).", "rev-vdW-DF2 single point on a slab in our DFT code, with a search for lower electronic states, 3 runs (96 to 104 atoms): 88 to 674 s each on 16 vCPUs (AMD EPYC, Intel Xeon).", "r²SCAN+rVV10 single point on a slab in our DFT code, with a search for lower electronic states, 2 runs (96 to 104 atoms): 280 to 877 s each on 16 vCPUs (AMD EPYC, Intel Xeon).", "optB88-vdW single point on a slab in our DFT code, with a search for lower electronic states, 2 runs (96 to 104 atoms): 127 to 161 s each on 16 vCPUs (AMD EPYC, Intel Xeon).", "RPBE single point on a slab in our DFT code, with a search for lower electronic states, 2 runs (96 to 104 atoms): 97 to 103 s each on 16 vCPUs (AMD EPYC, Intel Xeon).", "searches for saddles and their ends with a learned potential, and not DFT (104 atoms): 30 s on one shared H100.", "rev-vdW-DF2 force constants of an adsorbate by finite differences in our DFT code, 2 runs (104 atoms): 634 to 813 s each on 16 vCPUs (AMD EPYC)."]}